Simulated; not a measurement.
{"formula": "Ti2MoRu", "space_group": "P4/mmm", "property": "relaxed structure and formation energy", "method": {"name": "r²SCAN", "program": "dft", "known_error": "On alloys and other crystals with few anions or none in our tests, it missed measured formation enthalpies by 0.05 eV per atom and volumes by 1.5% on average. Its competing phases and elements may have used any of our builds. Put on one zero, their energies agreed within 0.13 meV per atom in nine of ten, but about one magnetic run in fifty ended in another state."}, "notes": ["A learned potential took the relaxation's first steps, and DFT finished it. No distortion of lower symmetry was looked for, except any that an order of spins or orbitals brings, so the crystal may be unstable against one.", "The hull is built from a list of measured and predicted phases of these elements, in the same method. Most of those were relaxed by a learned potential and then loosely by DFT, which in a few left the potential's cell as it was.", "In our tests the cohesive energies of 22 transition metals missed by 0.4 eV per atom on average, and a compound carries its elements' errors in proportion.", "The states at the Fermi level are averaged over about 0.1 eV.", "The formation energy is relative to ω-Ti (lower in r²SCAN than its usual form), bcc Mo and hcp Ru.", "Our list of phases has no other structure of this formula, so none was compared."], "structure": {"cell": {"a": 4.406, "c": 3.088}, "sites": [["Ti", "2e", 0, 0.5, 0.5], ["Mo", "1a", 0, 0, 0], ["Ru", "1c", 0.5, 0.5, 0]], "relaxed_in": "r²SCAN", "before_relaxation": {"source": "a calculated one from the Alexandria database", "space_group": "P4/mmm", "cell": {"a": 4.422, "c": 3.106}, "sites": [["Ti", "2e", 0, 0.5, 0.5], ["Mo", "1a", 0, 0, 0], ["Ru", "1c", 0.5, 0.5, 0]]}}, "values": {"formation_energy_eV_per_atom": -0.422, "energy_above_hull_meV_per_atom": 76, "cohesive_energy_eV_per_atom": 5.75, "band_gap_eV": 0.0, "states_at_fermi_level_per_eV_per_atom": 0.89, "unenhanced_sommerfeld_coefficient_mJ_per_K2_per_mol_of_atoms": 2.1, "density_g_per_cm3": 8.11, "volume_Å3_per_atom": 14.99, "magnetic_order": "none", "dimensions_of_bonding": 3, "is_polar": false, "nearest_neighbours_Å": {"Ti–Mo": 2.69, "Ti–Ru": 2.69}, "neighbours": {"Ti": "4 Mo at 2.69 Å, 4 Ru at 2.69 Å and 6 Ti (2 at 3.09 and 4 at 3.12 Å)", "Mo": "8 Ti at 2.69 Å, 2 Mo at 3.09 Å and 4 Ru at 3.12 Å", "Ru": "8 Ti at 2.69 Å, 2 Ru at 3.09 Å and 4 Mo at 3.12 Å"}, "lowest_mixture_of_other_formulas": [{"formula": "Ti2Mo2Ru", "space_group": "I4/mmm", "share_of_atoms": 0.625, "formation_energy_eV_per_atom": -0.451, "structure_is_by_analogy": true}, {"formula": "Ti3Ru2", "space_group": "I4/mmm", "share_of_atoms": 0.25, "formation_energy_eV_per_atom": -0.688, "structure_is_from": "our own calculations"}, {"formula": "Ti4Ru", "space_group": "R-3m", "share_of_atoms": 0.125, "formation_energy_eV_per_atom": -0.348, "structure_is_by_analogy": true}], "energy_above_that_mixture_meV_per_atom": 76}, "notes_on_the_results": {"notes": ["No lower state came from starting with parallel or opposed spins."]}, "run_times": {"relaxation_and_ground_state": ["The learned potential PET-MAD, first guess at the structure, which DFT may not use (4 atoms): 12 s on 4 vCPUs (AMD EPYC).", "r²SCAN single point, 10 runs: from 5 s (4 atoms, 504 k-points, light settings) to 17 s (8 atoms, 252 k-points, spin-polarised, light settings) on 4 vCPUs, summing to 96 s.", "r²SCAN relaxation (4 atoms, 588 k-points, 5 steps): 9 s on 4 vCPUs (AMD EPYC).", "r²SCAN relaxation (4 atoms, 3,388 k-points, 4 steps): 9 s on 16 vCPUs (AMD EPYC).", "r²SCAN single point with band energies (4 atoms, 784 k-points, bands at 328 k-points): 12 s on 4 vCPUs (AMD EPYC).", "Together these used 11 vCPU-minutes."]}}